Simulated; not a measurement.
{"formula": "Sr2PtSbO6", "space_group": "C2/m", "property": "magnetic ground state among collinear orders", "method": {"name": "r²SCAN", "program": "dft", "known_error": "On insulators without a U in our tests, it told rightly whether a magnet has a net moment or is an antiferromagnet in 124 of 135, missed measured ordered moments by 0.4 μB on average, and gave an order to 9 of 22 that really have none. Its competing phases and elements may have used one too. Put on one zero, their energies agreed within 0.13 meV per atom in nine of ten, but about one magnetic run in fifty ended in another state."}, "notes": ["The moments are spins alone, and a site's is that within a sphere whose radius is about 0.4 of its atom's shortest bond.", "A label such as O2 counts that element's sites, in the structure's order.", "The values with spin–orbit coupling rest on a further run, with no atom moved and the spins started along c. All the others leave it out.", "With spin–orbit coupling a gap in r²SCAN is usually too narrow, so it needn't be nearer the real one than the gap without.", "The magnetic orders were compared without spin–orbit coupling, which is strong on Pt, and can change which is lowest."], "caution": "Some of these results are doubtful; see the notes after them.", "structure": {"cell": {"a": 11.077, "b": 5.426, "c": 4.98, "beta": 109.61}, "sites": [["Sr", "4i", 0.2324, 0, 0.7151], ["Pt", "2a", 0, 0, 0], ["Sb", "2d", 0, 0.5, 0.5], ["O", "4i", 0.3261, 0, 0.2334], ["O", "8j", 0.073, 0.2468, 0.2952]], "relaxed_in": "r²SCAN", "starting_structure": "a calculated one from the Alexandria database"}, "values": {"magnetic_order": "antiferromagnetic", "kind_of_order_is_decided_in_this_method": true, "net_moment_μB_per_formula_unit": 0.0, "site_moments_μB": {"Pt": [0.39, -0.39], "O2": [0.08, -0.08]}, "with_spin_orbit": {"sizes_of_spin_moments_μB": {"Pt": 0.34}}, "without_it_on_the_same_k_points": {"sizes_of_spin_moments_μB": {"Pt": 0.39}}, "list_of_orders": [{"order": "the ground state's order (spins opposed in all of the Pt–Pt pairs at 4.98 Å, all at 5.43 Å and half at 6.17 Å)", "energy_meV_per_magnetic_atom": -32}, {"order": "spins opposed in none of the Pt–Pt pairs at 4.98 Å, all at 5.43 Å and half at 6.17 Å", "energy_meV_per_magnetic_atom": -32}, {"order": "spins opposed in all of the Pt–Pt pairs at 4.98 Å, none at 5.43 Å and none at 6.17 Å", "energy_meV_per_magnetic_atom": -0.4}, {"order": "spins opposed in all of the Pt–Pt pairs at 4.98 Å, none at 5.43 Å and all at 6.17 Å", "energy_meV_per_magnetic_atom": -0.4}, {"order": "parallel spins", "energy_meV_per_magnetic_atom": 0}]}, "ground_state": {"method": "r²SCAN", "program": "dft", "energy_above_hull_meV_per_atom": 64}, "notes_on_the_results": {"notes": ["By their coarse meshes of k-points, the list's energies can be several meV off.", "Spins are opposed in all of the Pt–Pt pairs at 4.98 Å and in all at 5.43 Å. The spins form alternating (1 1 −1) layers, 3.7 Å apart.", "This is the lowest state found from seven collinear starts. The list's distances and energies, per Pt, are from rougher runs with fewer k-points, on the structure relaxed from parallel spins. With the two compared states relaxed and with the full k-points, this state lies 33 meV per Pt below parallel spins. The list leaves out further states, from 0.0 up.", "Without a U, the gap in r²SCAN of a compound with moments on an open d shell can be several times too narrow."]}}